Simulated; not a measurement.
{"formula": "NiSn2F6", "space_group": "C2/c", "property": "refractive index and optical absorption", "method": {"name": "r²SCAN+U by independent particles, moved to HSE06's gap, without excitons, local fields, phonons or spin–orbit coupling", "program": "dft", "known_error": "We have no test on magnets, and in our tests on 54 other crystals with direct gaps over 1.2 eV, it missed the refractive index measured below the gap by 3% on average."}, "notes": ["In a magnet one shift for all transitions is crude, and those within an ion's own shell, which colour many such crystals, are missing.", "The onsets share the error of HSE06's gap. In our tests on 44 magnetic insulators of 3d metals, HSE06 missed the measured gap, mostly an edge of absorption, by 0.7 eV on average, and was usually too wide.", "Coordinates of k are in the reciprocal axes of the conventional cell.", "The remaining notes are on the crystal's structure and ground state.", "In our tests on five chlorides and bromides, the gap in r²SCAN with a U was up to 1.5 eV too narrow. We have tested no fluoride, whose gap may be several eV too narrow.", "r²SCAN+U can choose the wrong magnetic order, or give one to a crystal that really has none."], "values": {"refractive_index_at_long_wavelengths": 1.76, "electronic_permittivity": 3.11, "refractive_index_at_589_nm": 1.81, "refractive_index_at_589_nm_by_polarisation": {"at 23° from c": 1.78, "at 38° from a": 1.82, "along b": 1.84}, "birefringence_at_long_wavelengths": 0.052, "birefringence_at_589_nm": 0.066, "abbe_number": 22, "onset_of_direct_absorption_at_1_per_μm_eV": 4.43, "onset_above_band_gap_eV": 0.1, "onset_of_direct_absorption_at_10_per_μm_eV": 4.7, "direct_absorption_at_589_nm_per_μm": 0, "efficiency_of_an_ideal_solar_cell_0.5_μm_thick_by_direct_absorption_percent": 0.0}, "structure": {"cell": {"a": 9.562, "b": 11.498, "c": 5.409, "beta": 105.03}, "sites": [["Ni", "4e", 0, 0.0676, 0.25], ["Sn", "8f", 0.157, 0.3727, 0.1206], ["F", "8f", 0.0957, 0.389, 0.4669], ["F", "8f", 0.118, 0.0561, 0.6174], ["F", "8f", 0.1282, 0.1933, 0.175]], "relaxed_in": "r²SCAN+U (U = 2.4 eV on Ni)", "starting_structure": "a calculated one from the Alexandria database"}, "ground_state": {"method": "r²SCAN+U", "program": "dft", "energy_above_hull_meV_per_atom": 78, "magnetic_order": "antiferromagnetic"}, "notes_on_the_results": {"notes": ["Every transition is moved up by 0.77 eV, which makes the least direct gap 4.41 eV, as in HSE06. The band gap in HSE06 is 4.33 eV, and without phonons nothing is absorbed between the two.", "The transition across r²SCAN+U's least direct gap, at the zone-boundary point k = (0, 0, 0.5), is weak: its Kane energy 2|p|²/m is 0.29 eV, as a mean over polarisations. The first transition at that point whose mean Kane energy is 1 eV or more lies 0.66 eV higher.", "Some polarisation reaches 1 per μm at 4.41 eV, and at 4.58 eV all of them do, a spread of 0.17 eV. The first polarisation lies at 10° from a and the last nearly perpendicular to the ab plane, 88° apart.", "Up to 11 eV, the mean ε₂, smoothed, has peaks of 3.7 at 5.6 eV, 2.5 at 6.8 eV, 2.5 at 7.4 eV and 2.7 at 8.6 eV."]}, "run_times": {"this_property": ["HSE06 single point with band energies (18 atoms, 24 k-points, bands at 4 k-points, spin-polarised): 91 s on 16 vCPUs (AMD EPYC).", "r²SCAN+U single point with independent-particle optics, 2 runs (18 atoms, 144 k-points, spin-polarised): 2.2 min (1 k-point for the optics, 44 empty bands) and 14 min (70 empty bands) on 16 vCPUs.", "Together these used 4.8 vCPU-hours."]}}